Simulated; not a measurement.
{"formula": "Ru4RhAl5", "space_group": "P4/mmm", "property": "electron–phonon coupling and superconductivity", "method": {"name": "Harmonic phonons and their coupling to the electrons by linear response in r²SCAN, without spin–orbit coupling, and then the isotropic Eliashberg equations, with an assumed μ* of 0.13, the conventional value (arXiv:cond-mat/9604124), which we take at the phonons' root mean square energy", "program": "dft", "known_error": "In our tests on 39 superconductors it gave 0.3 to 5.5 times the measured transition temperature, and typically 1.3 times, on 20 its λ was typically 1.5 times the value inferred from experiment, and a few metals that hardly superconduct, or don't, got transitions of up to 12 K."}, "notes": ["The mesh of phonons stands for a supercell 12 Å wide. The electrons' smearing of 0.4 eV, with which the phonons were calculated, can hide a weak charge-density wave. For the sums over the Fermi surface, the phonons and their coupling were interpolated onto a much denser mesh.", "A transition temperature of zero means that none was found down to 0.1 K.", "Our own script gets the gap at 0 K, which is Δ and not 2Δ, from the isotropic transition by Mitrović's fit, the coherence length from that gap, and the penetration depth from λ and the plasma energy, as means over directions for a crystal without defects."], "caution": "Some of these results are doubtful; see the notes after them.", "values": {"electron_phonon_coupling_lambda": 0.35, "lambda_by_the_element_that_moves": {"Ru": 0.22, "Rh": 0.04, "Al": 0.09}, "three_lowest_branches_share_of_lambda_percent": 34, "most_strongly_coupled_share_of_the_zone_that_gives_half_of_lambda_percent": 40, "superconducting_temperature_K": 0.12, "superconducting_temperature_at_other_mu_star_K": {"0.10": 0.4, "0.16": 0}, "superconducting_temperature_anisotropic_K": 0.2, "superconducting_temperature_by_mcmillans_formula_K": 0.14, "superconducting_temperature_by_allen_and_dynes_formula_K": 0.14, "superconducting_gap_meV": 0.019, "london_penetration_depth_nm": 35, "coherence_length_nm": 4700, "sommerfeld_coefficient_with_phonon_enhancement_mJ_per_K2_per_mol_of_formula_units": 21, "states_of_both_spins_at_fermi_level_per_eV_per_atom": 0.67, "plasma_energy_eV": 6.6, "root_mean_square_fermi_speed_1e6_m_per_s": 0.57, "coupling_weighted_logarithmic_mean_phonon_energy_meV": 20, "coupling_weighted_root_mean_square_phonon_energy_meV": 23, "lambda_times_mean_square_phonon_energy_meV2": 190, "phonon_energy_below_which_half_of_lambda_lies_meV": 19, "highest_phonon_energy_meV": 46}, "structure": {"cell": {"a": 2.979, "c": 14.926}, "sites": [["Ru", "2g", 0, 0, 0.2], ["Ru", "2g", 0, 0, 0.4001], ["Rh", "1a", 0, 0, 0], ["Al", "1d", 0.5, 0.5, 0.5], ["Al", "2h", 0.5, 0.5, 0.1024], ["Al", "2h", 0.5, 0.5, 0.3]], "relaxed_in": "r²SCAN", "starting_structure": "a calculated one from the Alexandria database"}, "ground_state": {"method": "r²SCAN", "program": "dft", "energy_above_hull_meV_per_atom": 7, "magnetic_order": "none"}, "notes_on_the_results": {"notes": ["The anisotropic transition temperature is from equations that let the gap vary over the Fermi surface, and follow the density of states away from the Fermi level. At a quarter of that temperature, the middle 90% of the states at the Fermi level have gaps of 0.020 to 0.040 meV, a spread of 71% of their mean. With a transition under 1 K, that spread is unsure, and isn't among the values.", "With an eighth of the points on the mesh for the Fermi surface, λ comes out within 1%, and the transition within 0.1 K. The full mesh's density of states is within 3% of the converged one. The phonons' own mesh wasn't refined. At q = (0, 0, 0.5), q = (0.5, 0, 0.5) and q = (0.5, 0.5, 0.5) in the reciprocal axes of the cell that is given, where a distortion would double the primitive cell, the phonons are merely interpolated, so an instability there could be missed.", "A run warned that the anisotropic equations gave gaps of both signs. An assumed μ* can then stand for too little repulsion, so their transition temperature may be too high."]}, "run_times": {"this_property": ["r²SCAN single point, 2 runs (10 atoms): 4 s (64 k-points) and 18 s (676 k-points) on 4 vCPUs.", "r²SCAN relaxation (10 atoms, 324 k-points, 4 steps): 7 s on 16 vCPUs (Intel Xeon).", "r²SCAN DFPT electron–phonon coupling with its ground state, Boltzmann resistivity and Eliashberg equations (10 atoms, 432 k-points, 16-point q-mesh, 8,192-point fine k- and q-mesh): 15 min on 60 vCPUs (Intel Xeon).", "Together these used 15 vCPU-hours."]}}